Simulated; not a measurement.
{"film": "amorphous In–Zn oxide (In:Zn = 5:1)", "defect": "an oxygen vacancy", "method": "Plane-wave PAW DFT in VASP 6.6.1, with the potentials In_d, Ga_d_GW, Zn, O and H, at 450 eV, in a periodic amorphous cell of about 72 metal atoms, made self-consistent at the one k-point (¼, ¼, ¼). Each run begins with a rough one in PBEsol, which in a charged cell gives a BRMIX warning, as it starts from neutral atoms. Every run is a single point at a structure that r²SCAN relaxed in our DFT code, in a cell that a learned potential had quenched. A defect's structure is a minimum from a search about one site. It needn't be the lowest there, nor its charge the stable one. The cell has one defect for about 100 O, and a uniform background cancels any charge. Its O are matched to the perfect film's by the least movement, which also names any vacant site, and a distance from the defect is from the nearest of that site and its H. The O K edge is the absorption of X-rays by one O's 1s electron, in the dipole approximation, as the mean of three polarisations. The cell is made self-consistent, without spin, with a whole 1s electron or half of one taken from that O and from the cell, in the meta-GGA r²SCAN or LAK. With that density held, the empty levels are found at four special k-points. A line's energy is its level, plus the cost in total energy of the whole hole in the same functional, plus one constant for each method, which puts crystalline ZnO's highest peak at 537.6 eV, the median of seven published spectra, which span 1.1 eV. Lines are Gaussians, 1 eV wide at half height, and there are no vibrations or excitations of a second electron. Everything is for 528 to 548 eV. The edge is where the cross-section first reaches 0.25 Mb, the mean energy is weighted by it, and a peak is a maximum that stands out by 3% of the highest. An initial-state shift is the depth of r²SCAN's 1s level with no hole, less the mean in the perfect cell. For that, the levels of the half of the atoms that lie furthest from the defect are aligned with the perfect cell's. The O is the hydroxyl's, or at a vacancy the one within 4 Å whose level the vacancy changes most, up or down. It's compared with the O at the same site of the perfect film. A film's spectrum would be the mean over all its O. In, Ga and Zn count as bonded to O within 2.65, 2.35 and 2.5 Å, and to H within 2.45, 2.2 and 2.25, and H to O within 1.3.", "film's_making": "The film is modelled by 7 cubic, periodic and stoichiometric cells of 174 atoms, with no surface and no hydrogen of their own. A learned potential cooled each from a melt, at 30 K/ps from 1,900 to 700 K, at no pressure. Most compositions were cooled more slowly, but those like this one then tend to crystallise. 1 more of this film's cells was dropped for beginning to crystallise. r²SCAN relaxed the cells to zero pressure, though a cube keeps a shear stress of about 1 GPa, and aged them: it put a vacancy (neutral, and +2) or a proton at each O, or a hydride beside each metal atom, relaxed, undid that and relaxed again, and kept any form that was over 0.04 eV lower with no O–O or metal–metal bond. A wider search can still find lower ones. A sputtered or ALD film isn't made so, and its structure may differ.", "known_errors": "At three sites in r²SCAN with a whole hole, a 3×3×3 mesh in place of the four k-points changed the cross-section by 1% on average, and moved the edge and peaks by at most 0.1 eV, though a faint peak can come or go. No larger cell was tried, and no second code has repeated a spectrum.", "lab_check": "Six measured peaks of crystalline β-Ga₂O₃, In₂O₃ and Mg(OH)₂ were compared with our nearest ones. On the scale that we had fixed beforehand, from the highest peaks of ZnO and MgO, r²SCAN's with a whole hole were 1.0 eV off on average, or 30% of the peaks' spacing, which misses our bar of 15%. That matched different peaks of MgO, so after seeing the spectra we set the scale here on ZnO alone. On it the miss is 0.5 eV (15%) with a whole hole in either functional, which is no fresh test. Half a hole does as well on the oxides, but gives no separate first peak in the hydroxide. The heights weren't checked, and we found no measured spectrum of a film like these or of a defect.", "series": "O K edges: oxygen vacancies in amorphous In–Zn oxide (In:Zn = 5:1)", "cell": {"name": "cell 2, site 81", "atoms_with_no_defect": "In60 Zn12 O102", "side_Å": 13.31, "film's_density_g/cm³": 6.63}, "charge": "0", "metals_about_the_vacant_site_in_the_perfect_film": "In4", "atoms_within_4_Å_of_the_defect_or_described_below,_by_their_numbers_in_this_cell,_xyz_in_Å": "the vacant site: 0.00 0.00 0.00; O 152: 1.64 -0.93 0.44; In 57: -0.08 -0.92 1.80; In 17: -0.59 1.56 -1.31; In 30: 0.69 -1.83 -1.26; In 45: 1.55 1.67 0.76; O 131: -1.60 -1.81 0.45; O 119: 0.48 -0.08 -2.48; O 134: 1.10 0.61 2.69; O 96: -2.30 0.39 -2.07; O 110: -1.62 0.19 2.68; O 151: -2.19 2.48 -0.13; O 144: 2.33 2.13 -1.20; In 47: -3.18 -1.14 -0.71; O 140: -0.95 -2.41 -2.55; In 40: -2.97 1.61 1.69; O 98: -0.32 -2.79 2.75; O 92: 1.01 -3.84 -0.47; In 2: -1.30 -0.60 -3.73", "about_this_form": ["In r²SCAN this form's highest filled level lies over the conduction edge or within 0.3 eV of it, so in a larger cell the band may take its electrons.", "The perfect film here is a lower form of the cell, to which the search for this defect led."], "O": "atom 152", "is": "the most changed O within 4 Å", "neighbours_(and_how_many_O_each_metal_has)": "In at 2.15 Å (5 O), In at 2.19 Å (5 O), In at 2.23 Å (5 O), In at 2.62 Å (5 O)", "from_the_defect_Å": 1.94, "in_the_perfect_film": "In at 2.07 Å (5 O), In at 2.10 Å (6 O), In at 2.20 Å (6 O)", "moved_from_there_Å": 1.05, "initial-state_shift_in_r²SCAN_eV": 0.55, "of_which_the_change_from_the_perfect_film_eV": 0.87, "absorption_in_the_perfect_film": {"cross-section_in_Mb_at_every_0.5_eV_from_528_eV": {"r²SCAN, whole hole": "0.00 0.00 0.00 0.01 0.03 0.09 0.21 0.38 0.58 0.76 0.86 0.86 0.71 0.56 0.61 0.74 0.72 0.64 0.69 0.78 0.79 0.70 0.64 0.62 0.52 0.43 0.39 0.35 0.31 0.29 0.29 0.28 0.26 0.26 0.27 0.33 0.40 0.42 0.44 0.43 0.39", "r²SCAN, half a hole": "0.00 0.00 0.01 0.03 0.08 0.16 0.27 0.38 0.53 0.73 0.93 0.93 0.75 0.69 0.76 0.80 0.74 0.76 0.89 1.01 0.95 0.84 0.85 0.79 0.68 0.61 0.52 0.45 0.40 0.37 0.35 0.31 0.29 0.29 0.33 0.39 0.42 0.46 0.48 0.46 0.42", "LAK, whole hole": "0.00 0.00 0.00 0.01 0.03 0.09 0.22 0.38 0.57 0.75 0.85 0.85 0.71 0.56 0.61 0.73 0.70 0.61 0.66 0.75 0.76 0.67 0.62 0.61 0.52 0.42 0.38 0.35 0.31 0.29 0.28 0.27 0.25 0.25 0.27 0.33 0.39 0.42 0.43 0.41 0.38"}, "peaks_in_eV_(and_Mb)": {"r²SCAN, whole hole": "533.3 (0.88), 535.7 (0.75), 537.8 (0.81), 547.1 (0.44)", "r²SCAN, half a hole": "533.2 (0.96), 535.4 (0.80), 537.6 (1.02), 546.9 (0.48)", "LAK, whole hole": "533.3 (0.86), 535.6 (0.74), 537.8 (0.77), 547.0 (0.43)"}, "edge_eV": {"r²SCAN, whole hole": 531.11, "r²SCAN, half a hole": 530.91, "LAK, whole hole": 531.1}, "mean_energy_eV": {"r²SCAN, whole hole": 538.21, "r²SCAN, half a hole": 538.29, "LAK, whole hole": 538.19}}, "absorption_with_the_defect": {"cross-section_in_Mb_at_every_0.5_eV_from_528_eV": {"r²SCAN, whole hole": "0.00 0.00 0.00 0.00 0.03 0.13 0.30 0.56 0.84 1.09 1.18 0.98 0.72 0.59 0.54 0.54 0.57 0.56 0.54 0.53 0.56 0.56 0.56 0.51 0.43 0.38 0.36 0.35 0.31 0.27 0.26 0.25 0.25 0.28 0.31 0.32 0.35 0.39 0.38 0.38 0.41", "r²SCAN, half a hole": "0.00 0.00 0.00 0.03 0.11 0.22 0.36 0.55 0.80 1.20 1.45 1.24 0.91 0.75 0.69 0.69 0.71 0.69 0.65 0.70 0.72 0.71 0.69 0.59 0.52 0.48 0.46 0.41 0.36 0.33 0.30 0.29 0.29 0.31 0.33 0.36 0.40 0.39 0.38 0.41 0.44", "LAK, whole hole": "0.00 0.00 0.00 0.00 0.04 0.15 0.33 0.59 0.87 1.09 1.13 0.92 0.70 0.59 0.55 0.52 0.54 0.55 0.52 0.49 0.53 0.52 0.52 0.49 0.42 0.38 0.35 0.34 0.31 0.27 0.25 0.25 0.25 0.27 0.30 0.32 0.35 0.38 0.38 0.38 0.41"}, "peaks_in_eV_(and_Mb)": {"r²SCAN, whole hole": "532.9 (1.18), 538.1 (0.57)", "r²SCAN, half a hole": "533.0 (1.45), 537.8 (0.72)", "LAK, whole hole": "532.8 (1.14), 538.1 (0.53)"}, "edge_eV": {"r²SCAN, whole hole": 530.88, "r²SCAN, half a hole": 530.62, "LAK, whole hole": 530.81}, "mean_energy_eV": {"r²SCAN, whole hole": 537.72, "r²SCAN, half a hole": 537.58, "LAK, whole hole": 537.69}}, "change_from_the_perfect_film_eV": {"edge": {"r²SCAN, whole hole": -0.23, "r²SCAN, half a hole": -0.29, "LAK, whole hole": -0.28}, "mean energy": {"r²SCAN, whole hole": -0.49, "r²SCAN, half a hole": -0.71, "LAK, whole hole": -0.5}}, "run_times": ["r²SCAN ground state, with core levels and field gradients, in VASP, 2 runs (173 to 174 atoms): 683 to 698 s each on 16 vCPUs (AMD EPYC).", "r²SCAN single point with a core hole, and its absorption at that density, in VASP, 2 runs (173 to 174 atoms): 2,176 to 2,431 s each on 16 vCPUs (AMD EPYC).", "r²SCAN single point with half a core hole, and its absorption at that density, in VASP, 2 runs (173 to 174 atoms): 2,035 to 2,085 s each on 16 vCPUs (AMD EPYC, Intel Xeon).", "LAK single point with a core hole, and its absorption at that density, in VASP, 2 runs (173 to 174 atoms): 2,307 to 4,857 s each on 16 vCPUs (AMD EPYC, Intel Xeon).", "LAK ground state, with core levels and field gradients, in VASP, 2 runs (173 to 174 atoms): 761 to 821 s each on 16 vCPUs (AMD EPYC, Intel Xeon)."]}